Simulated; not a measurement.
{"formula": "MgAl2O4", "space_group": "Fd-3m", "property": "the electronic and static permittivities, Born charges and optical vibrations at Γ", "method": {"name": "the dielectric response, starting from the crystal as relaxed in RPBE", "program": "our DFT code", "run_in": "RPBE", "as_run": ["Our DFT code calculated the response to a field and the vibrations at Γ by perturbation theory in RPBE, for the relaxed crystal."], "by_quantity": ["birefringence: RPBE, of the electrons alone, at long wavelengths; in size", "refractive index: RPBE, of the electrons alone, at long wavelengths"], "in_general": "Perturbation theory gives the electronic permittivity and, except in most magnets, the Born charges. Where it can't take the ground state's functional, another stands in. Harmonic vibrations give the ions' part. Against measurements, r²SCAN's electronic permittivity was typically 5% off (HSE06's 2%), at worst 31% high or 66% low, and the top frequency 3%. Across 120 crystals, r²SCAN's static permittivity was typically 4% off below 20, and 21% above. Our DFT code gives the electrons' response and force constants. A repeat uses VASP. Our own scripts take slopes where runs give only forces or Berry phases, impose symmetry and sum rules, find the modes, and apply Gonze and Lee's formulas."}, "notes": ["Our DFT code calculated the response to a field and the vibrations at Γ by perturbation theory in RPBE, for the relaxed crystal."], "values": {"electronic_permittivity": 3.09, "static_permittivity": 8.9, "refractive_index": 1.759, "birefringence": 0, "lowest_optical_vibration_at_Γ_in_cm⁻¹": 252, "highest_vibration_at_Γ_without_the_longitudinal_shift_in_cm⁻¹": 720, "highest_vibration_at_Γ_with_the_longitudinal_shift_in_cm⁻¹": 800}, "structure": {"origin_choice": 2, "cell": {"a": 8.235}, "sites": [["Mg", "8a", 0.125, 0.125, 0.125], ["Al", "16d", 0.5, 0.5, 0.5], ["O", "32e", 0.2636, 0.2636, 0.2636]], "relaxed_in": "RPBE", "starting_structure": "a measured one from the Crystallography Open Database"}, "notes_on_the_results": {"notes": ["Electronic permittivity ε∞, with the ions held: 3.09. Well below the gap and above the vibrations, the mean gives a refractive index of 1.759.", "Born charges in e, as means over directions: Mg +2.06, Al +2.80 (principal values +2.49, +2.49 and +3.42), O −1.92.", "Static permittivity, with the ions free and the cell held: 8.95. Of the 5.85 that the ions add to the mean, 4.97 comes from the vibration at 430 cm⁻¹ (kinetic energy 50% Al and 44% O) and 0.64 from that at 629 cm⁻¹ (55% O and 44% Al). The lowest vibration that adds 0.1 or more is at 290 cm⁻¹ (51% Mg, 28% Al and 20% O), and adds 0.24. The polar vibrations' mean frequency, weighted by what each adds and taken over inverse squares, is 432 cm⁻¹.", "Optical vibrations at Γ, without the longitudinal shift, in cm⁻¹: 252 (×3), 290* (×3), 296 (×3), 313 (×3), 359 (×2), 375 (×2), 416 (×3), 430* (×3), 518 (×3), 547* (×3), 564 (×2), 617, 624 (×3), 629* (×3), 707, 720. Those marked * are infrared-active. The lowest one's kinetic energy is 84% Al and 16% O, and the highest one's 100% O. With the field that a long polar wave brings, the highest frequency in any direction is 800 cm⁻¹, and that vibration's kinetic energy is 56% O and 37% Al."]}, "run_times": {"this_calculation": ["Our DFT code, RPBE DFPT Γ-point phonons, permittivity and Born charges with their ground state (14 atoms, 4×4×4 k-mesh, 4×4×4 k-mesh for the field's response in a reduced basis): 52 s on 4 vCPUs (Intel Xeon)."]}}